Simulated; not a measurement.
{"formula": "YInO3", "space_group": "P6_3cm", "property": "the electronic and static permittivities, Born charges and optical vibrations at Γ", "method": {"name": "the dielectric response, starting from the crystal as relaxed in B3LYP", "program": "our DFT code", "run_in": "B3LYP", "as_run": ["Our DFT code calculated the response to a field and the vibrations at Γ by perturbation theory in B3LYP, for the relaxed crystal. The force constants come from a coarser k-mesh than usual, and are corrected by the change that r²SCAN shows between the two."], "by_quantity": ["birefringence: B3LYP, of the electrons alone, at long wavelengths; in size", "refractive index: B3LYP, of the electrons alone, at long wavelengths"], "in_general": "Perturbation theory gives the electronic permittivity and, except in most magnets, the Born charges. Where it can't take the ground state's functional, another stands in. Harmonic vibrations give the ions' part. Against measurements, r²SCAN's electronic permittivity was typically 5% off (HSE06's 2%), at worst 31% high or 66% low, and the top frequency 3%. Across 120 crystals, r²SCAN's static permittivity was typically 4% off below 20, and 21% above. Our DFT code gives the electrons' response and force constants. A repeat uses VASP. Our own scripts take slopes where runs give only forces or Berry phases, impose symmetry and sum rules, find the modes, and apply Gonze and Lee's formulas."}, "notes": ["Our DFT code calculated the response to a field and the vibrations at Γ by perturbation theory in B3LYP, for the relaxed crystal. The force constants come from a coarser k-mesh than usual, and are corrected by the change that r²SCAN shows between the two."], "values": {"electronic_permittivity": 3.82, "static_permittivity": 13.1, "refractive_index": 1.953, "birefringence": 0.038, "lowest_optical_vibration_at_Γ_in_cm⁻¹": 77, "highest_vibration_at_Γ_without_the_longitudinal_shift_in_cm⁻¹": 630, "highest_vibration_at_Γ_with_the_longitudinal_shift_in_cm⁻¹": 641}, "structure": {"cell": {"a": 6.336, "c": 12.353}, "sites": [["Y", "2a", 0, 0, 0], ["Y", "4b", "1/3", "2/3", 0.0341], ["In", "6c", 0.3334, 0, 0.2693], ["O", "2a", 0, 0, 0.3011], ["O", "4b", "1/3", "2/3", 0.2423], ["O", "6c", 0.307, 0, 0.0982], ["O", "6c", 0.3613, 0, 0.4388]], "relaxed_in": "B3LYP", "starting_structure": "a measured one from the Crystallography Open Database"}, "notes_on_the_results": {"notes": ["Electronic permittivity ε∞, with the ions held: 3.77 in the plane of a and b and 3.92 along c, with a mean of 3.82. Well below the gap and above the vibrations, the mean gives a refractive index of 1.953, and the birefringence is 0.038, with the higher index for a field along c.", "Born charges in e, as means over directions, with their range over an element's sites: Y +3.71 to +3.73, In +3.12, O −2.34 to −2.18.", "Static permittivity, with the ions free and the cell held: 12.9 in the plane of a and b and 13.3 along c, with a mean of 13.1. Of the 9.25 that the ions add to the mean, 5.18 comes from the vibration at 276 cm⁻¹ (kinetic energy 82% O and 14% Y) and 0.86 from that at 324 cm⁻¹ (53% O and 39% In). The lowest vibration that adds 0.1 or more is at 150 cm⁻¹ (94% Y), and adds 0.30. The polar vibrations' mean frequency, weighted by what each adds and taken over inverse squares, is 266 cm⁻¹.", "Optical vibrations at Γ, without the longitudinal shift, run from 77 to 630 cm⁻¹, and number 87. The lowest one's kinetic energy is 65% In, 24% Y and 11% O, and the highest one's 91% O. With the field that a long polar wave brings, the highest frequency in any direction is 641 cm⁻¹, and that vibration's kinetic energy is 86% O."]}, "run_times": {"this_calculation": ["Our DFT code, B3LYP DFPT Γ-point phonons with their ground state (30 atoms, 18 k-points): 20 min on 32 vCPUs (AMD EPYC).", "Our DFT code, r²SCAN DFPT Γ-point phonons with their ground state, 2 runs (30 atoms): 50 s (18 k-points) and 2.5 min (75 k-points) on 16 vCPUs (Intel Xeon).", "Our DFT code, B3LYP single point (30 atoms, 18 k-points): 37 s on 16 vCPUs (Intel Xeon).", "Our DFT code, B3LYP DFPT permittivity and Born charges with their ground state (30 atoms, 18 k-points): 3.1 min on 32 vCPUs (AMD EPYC).", "Together these used 13 vCPU-hours."]}}